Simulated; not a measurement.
{"formula": "PbHf(AsO4)2", "space_group": "C2/m", "property": "electric field gradients and quadrupole couplings", "method": {"name": "r²SCAN", "program": "dft", "known_error": "In our tests on 74 crystals, 83 quadrupole couplings of various elements lay typically 10% from the measured ones, and within 25% four times in five, though small ones can be far off."}, "notes": ["The gradients are for atoms at rest. Vzz is the tensor's principal value of largest size. A coupling is the size of eQVzz/h, for the isotope's tabulated quadrupole moment Q (Stone, IAEA, INDC(NDS)-0833, 2021). A site's number counts its element's sites in the structure's order.", "Spin–orbit coupling is left out, which can move the gradients at and beside Pb and Hf. In our tests it moved some heavy elements' by next to nothing, and Bi's in Bi₂Se₃ by over half.", "We haven't compared a gradient at Pb with measurement, so the known error doesn't cover it.", "The remaining notes are on the crystal's structure and ground state.", "The gap in r²SCAN is typically 20 to 30% too narrow, by our tests.", "With spin–orbit coupling a gap in r²SCAN is usually too narrow, so it needn't be nearer the real one than the gap without."], "structure": {"cell": {"a": 8.506, "b": 5.596, "c": 7.599, "beta": 91.73}, "sites": [["Pb", "2a", 0, 0, 0], ["Hf", "2c", 0, 0, 0.5], ["As", "4i", 0.3637, 0, 0.7274], ["O", "4i", 0.2342, 0, 0.5564], ["O", "4i", 0.2933, 0, 0.9277], ["O", "8j", 0.0224, 0.2519, 0.2986]], "relaxed_in": "r²SCAN", "starting_structure": "a calculated one, made by putting other elements into a structure from the Materials Project or the Crystallography Open Database and relaxing it with the learned potential PET-OMat"}, "values": {"sites": {"Pb": {"Vzz_1e21_V_per_m2": -17.0, "asymmetry": 0.66}, "Hf": {"Vzz_1e21_V_per_m2": -17.7, "asymmetry": 0.21, "isotope": "177Hf", "quadrupole_coupling_size_MHz": 1442, "highest_NQR_line_MHz": 308}, "As": {"Vzz_1e21_V_per_m2": -7.81, "asymmetry": 0.02, "Vzz_axis": "towards a neighbouring O", "isotope": "75As", "quadrupole_coupling_size_MHz": 58.7, "highest_NQR_line_MHz": 29.4}, "O1": {"Vzz_1e21_V_per_m2": 12.7, "asymmetry": 0.14, "isotope": "17O", "quadrupole_coupling_size_MHz": 7.86, "highest_NQR_line_MHz": 2.35}, "O2": {"Vzz_1e21_V_per_m2": 13.7, "asymmetry": 0.23, "isotope": "17O", "quadrupole_coupling_size_MHz": 8.47, "highest_NQR_line_MHz": 2.51}, "O3": {"Vzz_1e21_V_per_m2": 11.7, "asymmetry": 0.26, "isotope": "17O", "quadrupole_coupling_size_MHz": 7.21, "highest_NQR_line_MHz": 2.13}}}, "ground_state": {"method": "r²SCAN", "program": "dft", "energy_above_hull_meV_per_atom": 8, "magnetic_order": "none"}, "notes_on_the_results": {"notes": ["By Löwdin's projections, As's p orbital along the axis of Vzz holds 0.65 electrons, and the two across it 0.66 each on average. These counts move charge from anions to cations, so they compare only between sites with like neighbours, and to about 0.03 electron. In our tests an imbalance of under 0.2 electron followed the gradient poorly."]}, "run_times": {"this_property": ["r²SCAN single point with electric field gradients (12 atoms, 240 k-points): 26 s on 4 vCPUs (Intel Xeon).", "r²SCAN single point (12 atoms, 240 k-points): 50 s on 4 vCPUs (Intel Xeon).", "Together these used 5.1 vCPU-minutes."]}}